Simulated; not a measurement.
{"formula": "Ba7H12I2", "space_group": "P-6", "property": "spin–orbit splittings at the band edges", "method": {"name": "r²SCAN with spin–orbit coupling", "program": "dft", "known_error": "In our tests on 11 semiconductors with no atom heavier than tellurium, r²SCAN's split-off energies were typically 5% under the measured ones (in Carrier and Wei, arXiv:cond-mat/0403409), while its gaps are usually too narrow, and its spin splittings have had only one test against measurement (Sakano et al., arXiv:1205.3005)."}, "notes": ["The bands, and so the gap, were made self-consistent with spin–orbit coupling, with no atom moved.", "Coordinates of k are in the reciprocal axes of the conventional cell.", "The remaining notes are on the crystal's structure and ground state.", "The gap in r²SCAN is typically 20 to 30% too narrow, by our tests."], "structure": {"cell": {"a": 10.816, "c": 4.413}, "sites": [["Ba", "1a", 0, 0, 0], ["Ba", "3j", 0.4015, 0.0897, 0], ["Ba", "3k", 0.0998, 0.7149, 0.5], ["H", "3j", 0.1278, 0.2731, 0], ["H", "3j", 0.4237, 0.3582, 0], ["H", "3k", 0.0538, 0.441, 0.5], ["H", "3k", 0.2096, 0.0958, 0.5], ["I", "1c", "1/3", "2/3", 0], ["I", "1f", "2/3", "1/3", 0.5]], "relaxed_in": "r²SCAN", "starting_structure": "a calculated one from the Alexandria database"}, "values": {"r²SCAN_gap_without_the_coupling_eV": 3.56, "r²SCAN_gap_with_the_coupling_eV": 3.46, "valence_top_at": "Γ", "conduction_bottom_at": "near k = (0.33, 0.33, 0.33)", "valence_spin_splitting_meV": 0, "valence_spin_splitting_coefficient_α_eV_Å": "under 0.05", "conduction_spin_splitting_meV": 3}, "ground_state": {"method": "r²SCAN", "program": "dft", "energy_above_hull_meV_per_atom": 5, "magnetic_order": "none"}, "notes_on_the_results": {"notes": ["Without the coupling, neither edge is a threefold level that lies clear of the other bands, so no split-off energy is given.", "Spins at the valence edge: the band's two branches lie within 1 meV of each other. Near Γ they have no splitting that is linear in k, or one with a coefficient under 0.05 eV Å. The fit gives about 0.006, which is too small to be resolved here.", "Spins at the conduction edge: the band's two branches lie 3.1 meV apart. The edge is a valley away from the k-points at which time reversal makes them meet, so it has no linear coefficient."]}, "run_times": {"this_property": ["r²SCAN+SOC single point with band energies (21 atoms, 45 k-points, with a search for the band edges over many further k-points): 78 s on 16 vCPUs (Intel Xeon)."]}}